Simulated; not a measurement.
{"formula": "ScMg5Ag4", "space_group": "P4/mmm", "property": "orbital make-up of the electronic states", "method": {"name": "r²SCAN, with Löwdin's projections of the states", "program": "our DFT code", "known_error": "In our tests on 61 crystals, our DFT code and VASP agreed within 0.05 eV on a centre and 1 point on a share nine times in ten, but another choice of orbitals often changes a share by 10 to 60% of itself, and typically moves a centre by 0.1 eV, or by 0.3 for an early metal's d and 0.7 for a metal's p."}, "notes": ["Our DFT code projects the states on free atoms' orbitals, made orthogonal by Löwdin's method, and our own script averages over energy, so counts and shares are approximate.", "A shell's centre is the mean energy of the middle 80% of its filled states, over all its element's atoms, and its marks are the means around their 10% and 90% points. Its count includes its share of the bonds, so a formally empty shell has one too.", "Energies are from the Fermi level, and states are counted down to −12 eV, or −17 for Sc 3d. A shell may have gaps between its marks, so its centre is a mean and needn't be a level. Weight in a distant band can pull a mark far out, and the centre too.", "Densities of states are of both spins, and are converged to about 5%, except beside narrow peaks and in dips. Those at the Fermi level are averaged over about 0.1 eV, so beside a steep edge they take in its tail.", "The d shell of Sc is wide enough to take in part of the neighbours' states, so its weight in the filled states and at the Fermi level can be too high."], "caution": "Some of these results are doubtful; see the notes after them.", "values": {"filled_shells": {"Sc 3d": {"electrons_per_atom": 2.1, "centre_eV": -0.82, "lower_mark_eV": -2.4, "upper_mark_eV": -0.1}, "Ag 4d": {"electrons_per_atom": 9.9, "centre_eV": -5.36, "lower_mark_eV": -6.0, "upper_mark_eV": -4.7}}, "states_at_the_fermi_level_per_eV_per_atom": 0.46, "mean_states_per_eV_per_atom_in_ranges_from_the_fermi_level": {"−1.5 to 0 eV": 0.41, "−0.3 to 0 eV": 0.48, "0 to 0.3 eV": 0.44, "0 to 1.5 eV": 0.38}, "shares_at_the_fermi_level_percent": {"Sc 3d": 39, "Ag 4d": 2, "the rest": 59}, "states_at_the_fermi_level_per_eV_per_atom_of_its_element": {"Sc 3d": 1.78, "Ag 4d": 0.027}}, "structure": {"cell": {"a": 3.271, "c": 17.896}, "sites": [["Sc", "1a", 0, 0, 0], ["Mg", "1d", 0.5, 0.5, 0.5], ["Mg", "2h", 0.5, 0.5, 0.1256], ["Mg", "2h", 0.5, 0.5, 0.3126], ["Ag", "2g", 0, 0, 0.2189], ["Ag", "2g", 0, 0, 0.4064]], "relaxed_in": "r²SCAN", "starting_structure": "a calculated one from the Alexandria database"}, "ground_state": {"method": "r²SCAN", "program": "our DFT code", "energy_above_hull_meV_per_atom": 35, "magnetic_order": "ferromagnetic"}, "notes_on_the_results": {"notes": ["Within 1.5 eV of the Fermi level the density of states, per eV and atom and averaged over about 0.1 eV, is highest (0.49) at −0.15 eV. Within 1.5 eV of the Fermi level it is lowest (0.33) at +0.75 eV.", "The rest of the states lies in shells that aren't named, such as most elements' outer s, or in no orbital, as between the atoms. At the Fermi level it is so large that the named shells are a poor description. Most metals' empty p shells aren't projected on, so their neighbours' counts and shares take in part of that weight.", "The remaining notes are on the crystal's structure and ground state.", "DFT often gives a metal weak moments that the real one lacks, so this one's may not be real."]}, "run_times": {"this_property": ["Our DFT code, r²SCAN single point with density of states (10 atoms, 363 k-points, 1,600-point k-mesh for the density of states, spin-polarised): 38 s on 16 vCPUs (AMD EPYC)."]}}